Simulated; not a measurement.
{"formula": "BaSn4(PO4)6", "space_group": "R-3", "property": "Mössbauer parameters", "of": {"nucleus": "119Sn"}, "method": {"name": "r²SCAN", "program": "dft", "known_error": "In our tests its isomer shifts missed 27 measured ones by 0.12 mm/s on average, and its splittings were typically a quarter off, and too large for tin(II)."}, "notes": ["The parameters are for atoms at rest. Velocities are for the γ ray of 23.87 keV. The splitting has the sign of eQVzz, for the excited level's tabulated quadrupole moment Q of −132 mb (Stone, IAEA, INDC(NDS)-0833, 2021). A site's number counts its element's sites in the structure's order.", "The isomer shift is against CaSnO₃ or SnO₂, from the density at the nucleus by a straight line that is fitted to the measured shifts of 27 sites. How well it ranks similar crystals hasn't been tested.", "Spin–orbit coupling is left out, which can move the gradients at and beside Sn. In our tests it moved some heavy elements' by next to nothing, and Bi's in Bi₂Se₃ by over half.", "The remaining notes are on the crystal's structure and ground state.", "The gap in r²SCAN is typically 20 to 30% too narrow, by our tests."], "structure": {"cell": {"a": 8.311, "c": 23.826}, "sites": [["Ba", "3a", 0, 0, 0], ["Sn", "6c", 0, 0, 0.1493], ["Sn", "6c", 0, 0, 0.3469], ["P", "18f", 0.002, 0.2904, 0.2506], ["O", "18f", 0.0224, 0.2112, 0.1953], ["O", "18f", 0.035, 0.8319, 0.0925], ["O", "18f", 0.0827, 0.859, 0.397], ["O", "18f", 0.0913, 0.8575, 0.7026]], "relaxed_in": "r²SCAN", "starting_structure": "a guess, made by putting other elements into another crystal's structure, and relaxing or resizing it with learned potentials"}, "values": {"sites": {"Sn1": {"isomer_shift_mm_per_s": -0.31, "quadrupole_splitting_mm_per_s": 0.27, "Vzz_1e21_V_per_m2": -3.22, "asymmetry": 0, "Vzz_axis": "along c"}, "Sn2": {"isomer_shift_mm_per_s": -0.26, "quadrupole_splitting_mm_per_s": 0.08, "Vzz_1e21_V_per_m2": -0.98, "asymmetry": 0, "Vzz_axis": "along c"}}, "mean_isomer_shift_mm_per_s": -0.29}, "ground_state": {"method": "r²SCAN", "program": "dft", "energy_above_hull_meV_per_atom": 0, "magnetic_order": "none"}, "notes_on_the_results": {"notes": ["By Löwdin's projections, Sn1's valence shell holds 0.73 s and 1.37 p electrons, of which the p orbital along the axis of Vzz holds 0.47 electrons, and the two across it 0.45 each on average; Sn2's valence shell holds 0.75 s and 1.37 p electrons, of which the p orbital along the axis of Vzz holds 0.46 electrons, and the two across it 0.45 each on average. These counts move charge from anions to cations, so they compare only between sites with like neighbours, and to about 0.03 electron. In our tests an imbalance of under 0.2 electron followed the gradient poorly. In a few test crystals an s electron was worth about +3.6 mm/s of shift, and a p electron −0.4."]}, "run_times": {"this_property": ["r²SCAN single point with electric field gradients (35 atoms, 98 k-points): 9 s on 16 vCPUs (AMD EPYC).", "r²SCAN single point (35 atoms, 98 k-points): 17 s on 16 vCPUs (AMD EPYC).", "Together these used 6.9 vCPU-minutes."]}}